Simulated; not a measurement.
{"formula": "Rb3AuO", "space_group": "Pm-3m", "property": "refractive index and optical absorption", "method": {"name": "r²SCAN+rVV10 by independent particles, moved to HSE06's gap, without excitons, local fields, phonons or spin–orbit coupling", "program": "dft", "known_error": "In our tests on 54 crystals with direct gaps over 1.2 eV, it missed the refractive index measured below the gap by 3% on average, while Abbe numbers were about a quarter too high, and absorption near the edge was often only half the measured."}, "notes": ["The remaining notes are on the crystal's structure and ground state.", "A real form can lie above another if it is made at high pressure or temperature. DFT can also misrank two forms, as r²SCAN puts rutile above anatase, and hcp Co above bcc.", "The ground state's two gaps alone don't show whether spin–orbit coupling has inverted the bands."], "caution": "Some of these results are doubtful; see the notes after them.", "values": {"refractive_index_at_long_wavelengths": 2.09, "electronic_permittivity": 4.38, "refractive_index_at_589_nm": 1.81, "abbe_number": null, "onset_of_direct_absorption_at_1_per_μm_eV": 1.08, "onset_above_band_gap_eV": 0.09, "onset_of_direct_absorption_at_10_per_μm_eV": 3.89, "direct_absorption_at_589_nm_per_μm": 6.9, "efficiency_of_an_ideal_solar_cell_0.5_μm_thick_by_direct_absorption_percent": 28.5}, "structure": {"cell": {"a": 5.45}, "sites": [["Rb", "3c", 0, 0.5, 0.5], ["Au", "1a", 0, 0, 0], ["O", "1b", 0.5, 0.5, 0.5]], "relaxed_in": "r²SCAN+rVV10", "starting_structure": "a measured one from the Crystallography Open Database"}, "ground_state": {"method": "r²SCAN+rVV10", "program": "dft", "energy_above_hull_meV_per_atom": 35, "magnetic_order": "none"}, "notes_on_the_results": {"notes": ["Every transition is moved up by 0.80 eV, which makes the least direct gap 1.08 eV, as in HSE06. The band gap in HSE06 is 0.99 eV, and without phonons nothing is absorbed between the two.", "The transition across r²SCAN+rVV10's least direct gap, at X, is weak: its Kane energy 2|p|²/m is 0.24 eV, as a mean over polarisations. That is summed over the 2 transitions within about 0.03 eV of the lowest. The first transition at that point whose mean Kane energy is 1 eV or more lies 3.05 eV higher.", "Up to 8 eV, the mean ε₂, smoothed, has 5 peaks, of which the lowest in energy and the most prominent are 2.3 at 1.3 eV, 5.3 at 5.0 eV, 5.5 at 6.0 eV and 3.2 at 6.7 eV.", "Light of 589 nm lies above the direct gap, so the index there is the real part of a complex one, which we haven't tested and which can change fast with the wavelength. The index rises by 0.0040 from 656 to 486 nm, for an Abbe number of 204.0, which doesn't count, since the crystal absorbs at or near those wavelengths.", "Sunlight (AM1.5G) offers 48.8 mA/cm² above the band gap of 0.99 eV, of which a film 500 nm thick on a mirror, with no reflection at its front, absorbs 44.4 by direct transitions. With only the radiative loss of a perfect absorber with that gap, a film's efficiency would be 28.5%. That is as uncertain as the absorption near the edge.", "The shift exceeds the gap that it corrects, so the strength of the absorption near the edge is uncertain. If p, d or f levels of Au form a band edge, spin–orbit coupling mixes them, which can brighten a weak or forbidden transition, though not one that parity forbids.", "Spin–orbit coupling, which is left out, narrows the least direct gap by 0.05 eV, and may move the onsets by as much.", "The onsets share the error of HSE06's gap. In our tests on 27 semiconductors to which it gave under 1 eV, HSE06 missed the measured gap by 0.2 eV on average.", "The remaining notes are on the crystal's structure and ground state.", "Another structure of this formula, one built by analogy with a form of Rb₃OCl, in space group Pnma, lies 27 meV per atom below the crystal.", "In r²SCAN+rVV10, a gap as narrow as this crystal's is often half the real one, or less."]}, "run_times": {"this_property": ["HSE06 single point with band energies (5 atoms, 5×5×5 k-mesh, bands at 2 k-points): 14 s on 16 vCPUs (AMD EPYC).", "r²SCAN+rVV10 single point with independent-particle optics, 2 runs (5 atoms, 256 k-points): 11 s (1 k-point for the optics, 8 empty bands) and 34 s (29 empty bands) on 4 vCPUs (AMD EPYC).", "Together these used 6.7 vCPU-minutes."]}}